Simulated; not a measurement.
{"formula": "Mg2Pt5B", "space_group": "I4mm", "property": "relaxed structure and formation energy", "method": {"name": "r²SCAN", "program": "our DFT code", "known_error": "On alloys and other crystals with few anions or none in our tests, it missed measured formation enthalpies by 0.05 eV per atom and volumes by 1.5% on average. Its competing phases and elements may have used any of our builds. Put on one zero, their energies agreed within 0.13 meV per atom in nine of ten, but about one magnetic run in fifty ended in another state."}, "notes": ["A learned potential took the relaxation's first steps, and DFT finished it. No distortion of lower symmetry was looked for, except any that an order of spins or orbitals brings, so the crystal may be unstable against one.", "The values with spin–orbit coupling rest on a further run, with no atom moved. All the others leave it out. In our tests on six compounds, our DFT code and VASP differed by 0.01 eV per atom on average in the coupling's effect on the formation energy.", "The hull is built from a list of measured and predicted phases of these elements, in the same method. Most of those were relaxed by a learned potential and then loosely by DFT, which in a few left the potential's cell as it was.", "In our tests the cohesive energies of 22 transition metals missed by 0.4 eV per atom on average, and a compound carries its elements' errors in proportion.", "The states at the Fermi level are averaged over about 0.1 eV.", "A label such as Pt1 counts that element's sites, in the structure's order.", "The formation energy is relative to hcp Mg, fcc Pt and α-rhombohedral B.", "Our list of phases has no other structure of this formula, so none was compared."], "structure": {"cell": {"a": 5.604, "c": 8.042}, "sites": [["Mg", "4b", 0, 0.5, 0], ["Pt", "2a", 0, 0, 0.0081], ["Pt", "8c", 0.242, 0.242, 0.2506], ["B", "2a", 0, 0, 0.7439]], "relaxed_in": "r²SCAN", "before_relaxation": {"source": "a calculated one from the Alexandria database", "space_group": "I4mm", "cell": {"a": 5.658, "c": 8.101}, "sites": [["Mg", "4b", 0, 0.5, 0], ["Pt", "2a", 0, 0, 0.0082], ["Pt", "8c", 0.2422, 0.2422, 0.2504], ["B", "2a", 0, 0, 0.7439]]}}, "values": {"formation_energy_eV_per_atom": -0.673, "energy_above_hull_meV_per_atom": 34, "cohesive_energy_eV_per_atom": 5.43, "band_gap_eV": 0.0, "states_at_fermi_level_per_eV_per_atom": 0.36, "unenhanced_sommerfeld_coefficient_mJ_per_K2_per_mol_of_atoms": 0.84, "density_g_per_cm3": 13.61, "volume_Å3_per_atom": 15.78, "magnetic_order": "none", "formation_energy_with_spin_orbit_eV_per_atom": -0.637, "band_gap_with_spin_orbit_eV": 0.0, "states_at_fermi_level_with_spin_orbit_per_eV_per_atom": 0.37, "dimensions_of_bonding": 3, "is_polar": true, "nearest_neighbours_Å": {"Pt–B": 2.05, "Mg–Pt": 2.8}, "neighbours": {"Mg": "10 Pt (2 at 2.80, 4 at 2.82 and 4 at 2.83 Å)", "Pt1": "1 B at 2.13 Å, 8 Pt (4 at 2.74 and 4 at 2.91 Å) and 4 Mg at 2.80 Å", "Pt2": "1 B at 2.05 Å, 6 Pt at 2.71 to 2.91 Å and 4 Mg (2 at 2.82 and 2 at 2.83 Å)", "B": "5 Pt (4 at 2.05 and 1 at 2.13 Å) [BPt₅ square pyramid]"}, "shortest_distances_of_other_pairs_Å": {"Mg–Mg": 3.96}, "lowest_mixture_of_other_formulas": [{"formula": "Mg2Pt6B", "space_group": "Fm-3m", "share_of_atoms": 0.853, "formation_energy_eV_per_atom": -0.702, "structure_is_from": "Alexandria"}, {"formula": "MgPt", "space_group": "P4/mmm", "share_of_atoms": 0.112, "formation_energy_eV_per_atom": -0.912, "structure_is_by_analogy": true}, {"formula": "MgB7", "space_group": "Imma", "share_of_atoms": 0.035, "formation_energy_eV_per_atom": -0.16, "structure_is_from": "the Materials Project"}], "energy_above_that_mixture_meV_per_atom": 34}, "notes_on_the_results": {"notes": ["The relaxed crystal is itself among the listed phases, one from Alexandria.", "No lower state came from starting with parallel spins."]}, "run_times": {"relaxation_and_ground_state": ["The learned potential PET-MAD, first guess at the structure, which DFT may not use (8 atoms): 15 s on 4 vCPUs (Intel Xeon).", "Our DFT code, r²SCAN single point, 5 runs (8 atoms): from 5 s (245 k-points, light settings) to 14 s (245 k-points, spin-polarised, light settings) on 4 vCPUs (AMD EPYC), summing to 45 s.", "Our DFT code, r²SCAN relaxation (8 atoms, 7×7×7 k-mesh, 6 steps): 19 s on 4 vCPUs (AMD EPYC).", "Our DFT code, r²SCAN relaxation (8 atoms, 9×9×9 k-mesh, 6 steps): 8 s on 16 vCPUs (AMD EPYC).", "Our DFT code, r²SCAN single point with band energies (8 atoms, 7×7×7 k-mesh, bands at 153 k-points): 16 s on 4 vCPUs (AMD EPYC).", "Our DFT code, r²SCAN single point with density of states (8 atoms, 5×5×5 k-mesh, 10×10×10 k-mesh for the density of states): 11 s on 4 vCPUs (AMD EPYC).", "Our DFT code, r²SCAN+SOC single point with density of states (8 atoms, 5×5×5 k-mesh, 10×10×10 k-mesh for the density of states): 18 s on 16 vCPUs (AMD EPYC).", "Together these used 14 vCPU-minutes."]}}